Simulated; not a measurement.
{"formula": "Ti2CoRh", "space_group": "P4/mmm", "property": "relaxed structure and formation energy", "method": {"name": "r²SCAN", "program": "dft", "known_error": "On magnetic metals in our tests, it missed measured formation enthalpies by 0.08 eV per atom and volumes by 2% on average. Its competing phases and elements may have used any of our builds. Put on one zero, their energies agreed within 0.13 meV per atom in nine of ten, but about one magnetic run in fifty ended in another state."}, "notes": ["A learned potential took the relaxation's first steps, and DFT finished it. No distortion of lower symmetry was looked for, except any that an order of spins or orbitals brings, so the crystal may be unstable against one.", "The hull is built from a list of measured and predicted phases of these elements, in the same method. Most of those were relaxed by a learned potential and then loosely by DFT, which in a few left the potential's cell as it was.", "In our tests the cohesive energies of 22 transition metals missed by 0.4 eV per atom on average, and a compound carries its elements' errors in proportion.", "The states at the Fermi level are averaged over about 0.1 eV.", "The formation energy is relative to ω-Ti (lower in r²SCAN than its usual form), ferromagnetic fcc Co (lower in r²SCAN than its usual form) and fcc Rh.", "r²SCAN puts the magnetic metals Cr, Fe and Co too low in energy beside many of their compounds, so one that has been made can seem unstable, most of all where that element is among its competing phases. In our tests, the formation energies of CoSb, Co₂P, Zr₂Co, HfCo₂, FeGe, FeSi and Cr₃Si lay about 0.1 to 0.2 eV per atom above measured ones, but those of Pt's alloys with Cr or Fe (CrPt₃, FePt, FePt₃ and Fe₃Pt) lay about as far below.", "r²SCAN can give a metal moments that are too large, or that the real one lacks, and can choose the wrong order."], "structure": {"cell": {"a": 4.31, "c": 3.05}, "sites": [["Ti", "2e", 0, 0.5, 0.5], ["Co", "1a", 0, 0, 0], ["Rh", "1c", 0.5, 0.5, 0]], "relaxed_in": "r²SCAN", "before_relaxation": {"source": "a calculated one from the Alexandria database", "space_group": "P4/mmm", "cell": {"a": 4.287, "c": 3.097}, "sites": [["Ti", "2e", 0, 0.5, 0.5], ["Co", "1a", 0, 0, 0], ["Rh", "1c", 0.5, 0.5, 0]]}}, "values": {"formation_energy_eV_per_atom": -0.597, "energy_above_hull_meV_per_atom": 14, "cohesive_energy_eV_per_atom": 5.48, "band_gap_eV": 0.0, "states_at_fermi_level_per_eV_per_atom": 0.75, "unenhanced_sommerfeld_coefficient_mJ_per_K2_per_mol_of_atoms": 1.78, "density_g_per_cm3": 7.55, "volume_Å3_per_atom": 14.16, "magnetic_order": "ferromagnetic", "kind_of_order_is_decided_in_this_method": true, "net_moment_μB_per_formula_unit": 1.6, "dimensions_of_bonding": 3, "is_polar": false, "nearest_neighbours_Å": {"Ti–Co": 2.64, "Ti–Rh": 2.64}, "neighbours": {"Ti": "4 Co at 2.64 Å, 4 Rh at 2.64 Å and 6 Ti at 3.05 Å", "Co": "8 Ti at 2.64 Å, 4 Rh at 3.05 Å and 2 Co at 3.05 Å", "Rh": "8 Ti at 2.64 Å, 4 Co at 3.05 Å and 2 Rh at 3.05 Å"}, "lowest_mixture_of_other_formulas": [{"formula": "TiCo", "space_group": "Pm-3m", "share_of_atoms": 0.5, "formation_energy_eV_per_atom": -0.408, "structure_is_from": "the Materials Project"}, {"formula": "TiRh", "space_group": "Cmcm", "share_of_atoms": 0.5, "formation_energy_eV_per_atom": -0.814, "structure_is_by_analogy": true}], "energy_above_that_mixture_meV_per_atom": 14}, "notes_on_the_results": {"notes": ["Another structure of this formula, one built by analogy with a form of Ti₂CoIr, in space group Fm-3m, lies 9 meV per atom above the crystal."]}, "run_times": {"relaxation_and_ground_state": ["The learned potential PET-OMat, first guess at the structure, which DFT may not use (4 atoms): 9 s on 4 vCPUs (AMD EPYC).", "r²SCAN single point, 12 runs: from 7 s (4 atoms, 160 k-points, spin-polarised) to 67 s (16 atoms, 128 k-points, spin-polarised, light settings) on 4 vCPUs (Intel Xeon), summing to 4.8 min.", "r²SCAN single point, 2 runs (spin-polarised): 12 s (8 atoms, 1,872 k-points) and 1.7 min (16 atoms, 936 k-points) on 16 vCPUs.", "r²SCAN relaxation (4 atoms, 648 k-points, spin-polarised, 5 steps): 37 s on 4 vCPUs (Intel Xeon).", "r²SCAN relaxation, 7 runs (spin-polarised): from 8 s (8 atoms, 350 k-points, 6 steps) to 72 s (16 atoms, 936 k-points, 4 steps) on 16 vCPUs, summing to 3.0 min.", "r²SCAN single point with band energies (4 atoms, 3,744 k-points, bands at 344 k-points, spin-polarised): 8 s on 16 vCPUs (AMD EPYC).", "Together these used 1.7 vCPU-hours."]}}